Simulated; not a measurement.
{"material": "amorphous SiO₂/largely crystalline HfO₂ with an oxide layer of Te", "family": "dipole layers between amorphous silica and largely crystalline hafnia", "design": {"dopant": "Te", "codopant": null, "share": 50}, "added_cations_1e14_per_cm2": {"Te": 7.26}, "method": "Learned potentials made this structure. NEP89 quenched the two films, and PET-MAD relaxed them, and then, with every mass set to 25 u, melted the middle of the stack at 5000 K, held it at 3200 K for 4.5 ps, cooled it to 1400 K in 9 ps and then to 100 K, and relaxed it. r²SCAN at 500 eV (PAW, Γ point, dipole correction) then relaxed it for up to 12 steps, towards 0.12 eV/Å. Atoms tagged 0 stayed where the potentials put them, and those tagged 2 moved as one body. The undoped stacks' and crystalline oxides' values were calculated beforehand in the DFT code, with the same PAW files. A threshold shift is the vacuum step of a blank, which is the same stack with a layer of HfO₂, less this stack's.", "check_against_measurements": "This method missed its check: for six elements, differences between mean shifts were 0.32 V off, where 0.25 was allowed and predicting no change gives 0.44. That supports a large change's direction, and not its size. The other quantities are unchecked. No measured shift was compared for Te.", "limits": "There is no silicon channel, gate metal or fixed charge, and the layer was put at the interface by hand. The potentials have no explicit long-range electrostatics. PET-MAD's energies favour large dipoles more than r²SCAN's do, so it probably exaggerates differences between layers. The slab's free faces can set its gap. The melt's height is fixed by an assumed volume for each oxide, which the added thickness mostly repeats.", "note": "This is one small glass. Its step scatters from glass to glass by 0.6 to 1.2 V, depending on the layer, so only the mean of many is a prediction. A state's shares are as the DFT code divides it among the atoms, and another division would give other shares.", "zero_of_the_shifts": "The blank only adds HfO₂ to HfO₂, which should shift nothing, yet its vacuum step lies 0.26 ± 0.05 V from that of the stack with no layer, for an unknown cause. So the zero of these shifts is unsure by about that much, and those from the blank were mostly more negative than the measured ones.", "threshold_shift_of_all_cells_V": {"mean": -0.907, "standard_error": 0.072, "cells": 128, "mean_from_the_stack_with_no_layer": -0.642}, "r2SCAN": {"vacuum_step_hafnia_less_silica_eV": 0.325, "slab_gap_eV": 2.766, "highest_filled_state_shares": {"Si": 0.0, "O": 0.95, "Hf": 0.05, "Te": 0.0}, "lowest_empty_state_shares": {"Si": 0.04, "O": 0.43, "Hf": 0.0, "Te": 0.52}, "threshold_shift_V": -2.019, "largest_force_left_eV_per_angstrom": 0.263, "dopants": {"Te": {"effective_coordination_number": 3.3, "oxygen_bond_angstrom": 1.923, "share_of_its_oxygens_on_Si": 0.52, "share_of_its_oxygens_on_Hf": 0.14}}, "Si_O_Si_bridges": 41, "oxygens_on_one_Si": 15, "O_O_bonds": 0}, "structure_from_the_learned_potentials": {"cell_angstrom": [10.5, 10.5, 30.0], "elements": "Si O O O O O Si O O O O O Si Si O Si O O O Si O O O Si O Si Si Si O O Si Si O Si Si Si O O O Si Si O Si O O Si O O O O O Si O Si O O O O Si O Si O Si O O O O O O O O O O O O O O O Hf Hf O O O O O Hf Hf Hf Hf O O O O O O O Hf O Hf Hf O Hf O Hf Hf O O O O O Hf O O O O O O Hf O O O Hf O O Hf Hf O Hf O O Hf O Hf Hf O Hf O O O O O O Hf Hf O Te Te Te O O O Te O Te O Te O O Te O O O O O Te O O O", "tags": "110111110011111110000100100001110110001000001000001010101010001011100111111222121221212111212211212222212221112112122112121111122212212211122211111111111111111111111111", "positions_angstrom": [[10.144, 0.98, 11.432], [7.688, 2.232, 17.451], [5.498, 1.942, 7.696], [5.324, 7.592, 11.859], [0.681, 1.256, 12.657], [3.564, 7.644, 9.967], [2.446, 6.692, 9.315], [1.32, 3.739, 19.276], [8.62, 5.064, 6.596], [3.021, 6.167, 7.902], [10.351, 9.929, 11.034], [7.744, 3.284, 10.386], [4.913, 8.356, 10.49], [7.391, 2.289, 11.611], [3.871, 5.416, 12.102], [10.156, 5.942, 12.544], [6.416, 5.406, 11.061], [2.45, 4.68, 5.693], [6.457, 4.384, 7.925], [3.416, 8.642, 6.157], [3.221, 0.674, 7.336], [8.225, 5.712, 9.184], [1.993, 8.897, 6.953], [6.089, 3.212, 6.874], [2.93, 5.132, 17.394], [8.752, 9.887, 7.218], [2.376, 6.126, 6.387], [6.188, 8.374, 7.708], [5.011, 3.895, 5.87], [3.835, 1.625, 9.816], [2.407, 4.833, 11.681], [4.487, 0.937, 11.12], [9.232, 0.253, 5.918], [7.874, 4.9, 10.552], [3.686, 3.517, 17.279], [0.744, 7.982, 7.48], [3.233, 3.182, 7.688], [9.786, 8.64, 7.39], [1.077, 7.551, 9.022], [7.53, 5.58, 7.712], [8.826, 3.444, 6.497], [0.48, 1.343, 7.536], [0.002, 1.269, 5.976], [3.533, 9.895, 5.127], [2.092, 5.401, 10.203], [3.462, 3.5, 6.089], [7.404, 2.807, 6.026], [4.726, 8.61, 7.09], [8.807, 0.345, 8.537], [3.287, 2.171, 5.182], [5.936, 5.569, 13.637], [3.953, 1.818, 8.238], [8.606, 1.262, 11.874], [2.821, 0.724, 5.73], [3.815, 0.244, 19.219], [9.991, 2.781, 5.569], [5.97, 1.539, 11.383], [9.069, 2.975, 8.039], [5.395, 6.006, 12.178], [6.768, 6.92, 7.29], [9.789, 1.638, 8.596], [0.836, 6.633, 6.549], [6.783, 3.468, 17.014], [7.237, 9.408, 7.044], [4.605, 9.871, 10.867], [10.396, 1.852, 10.079], [2.44, 3.242, 11.826], [3.229, 7.18, 5.476], [1.272, 0.677, 5.215], [9.132, 5.193, 11.533], [3.57, 1.006, 12.466], [6.068, 8.389, 9.333], [2.712, 2.202, 17.428], [8.969, 5.511, 21.242], [6.239, 2.202, 20.537], [10.074, 5.444, 24.824], [2.017, 5.45, 24.863], [7.585, 3.702, 23.055], [2.385, 1.903, 19.509], [0.869, 0.195, 24.444], [7.716, 8.932, 17.407], [10.111, 3.694, 22.867], [2.018, 8.944, 24.864], [9.076, 7.18, 19.196], [4.819, 5.456, 24.805], [10.422, 0.172, 20.751], [3.449, 8.949, 23.329], [10.353, 3.717, 20.755], [2.405, 5.548, 19.523], [3.72, 8.988, 21.135], [4.82, 1.955, 24.807], [4.97, 9.395, 15.349], [10.111, 7.196, 22.867], [4.86, 7.201, 22.847], [0.96, 1.947, 21.001], [8.969, 1.856, 21.213], [8.702, 5.452, 23.351], [0.973, 5.497, 20.998], [8.702, 1.952, 23.351], [0.869, 7.197, 24.446], [7.587, 7.204, 23.056], [6.11, 0.204, 24.439], [4.819, 8.953, 24.803], [2.497, 8.958, 19.401], [0.871, 3.696, 24.446], [2.331, 0.196, 23.046], [4.859, 3.699, 22.851], [9.492, 5.778, 14.006], [9.229, 7.91, 15.356], [3.878, 3.741, 19.058], [6.112, 3.703, 24.438], [6.56, 7.255, 19.263], [6.225, 8.963, 21.033], [7.259, 5.454, 24.868], [8.981, 8.933, 21.195], [2.334, 3.699, 23.049], [10.074, 8.952, 24.823], [7.704, 8.928, 19.541], [3.703, 1.988, 21.174], [2.021, 1.945, 24.863], [1.1, 7.005, 16.042], [6.112, 7.204, 24.436], [6.215, 5.288, 20.745], [2.497, 0.471, 14.875], [5.124, 7.23, 20.7], [7.803, 5.59, 19.489], [7.042, 3.866, 15.418], [3.45, 1.948, 23.332], [7.262, 1.955, 24.873], [7.583, 0.205, 23.057], [4.978, 3.713, 20.784], [7.259, 8.955, 24.869], [3.45, 5.451, 23.331], [5.148, 0.213, 20.687], [2.331, 7.199, 23.044], [8.701, 8.954, 23.35], [1.04, 8.939, 20.931], [1.288, 7.209, 19.123], [3.766, 7.219, 19.252], [4.858, 0.202, 22.85], [10.079, 1.946, 24.82], [10.11, 0.192, 22.864], [10.396, 7.228, 20.73], [7.909, 1.755, 19.402], [10.295, 7.479, 12.05], [9.948, 6.083, 15.837], [5.779, 3.592, 14.072], [2.515, 5.576, 15.539], [6.598, 0.14, 19.255], [7.878, 10.312, 14.936], [1.31, 0.219, 19.187], [9.105, 8.463, 10.874], [0.895, 4.581, 15.443], [2.259, 1.987, 13.467], [3.672, 5.43, 21.175], [3.636, 0.179, 16.436], [8.853, 3.711, 19.406], [9.124, 0.126, 19.193], [6.138, 10.17, 14.094], [2.696, 9.284, 17.198], [7.268, 3.23, 12.921], [3.541, 3.834, 15.527], [1.185, 5.38, 12.625], [7.807, 8.923, 12.021], [9.013, 9.548, 16.29], [5.691, 1.436, 14.529], [7.02, 4.826, 17.814], [5.232, 3.017, 17.092]]}, "structure_after_r2SCAN": {"cell_angstrom": [10.5, 10.5, 30.0], "elements": "Si O O O O O Si O O O O O Si Si O Si O O O Si O O O Si O Si Si Si O O Si Si O Si Si Si O O O Si Si O Si O O Si O O O O O Si O Si O O O O Si O Si O Si O O O O O O O O O O O O O O O Hf Hf O O O O O Hf Hf Hf Hf O O O O O O O Hf O Hf Hf O Hf O Hf Hf O O O O O Hf O O O O O O Hf O O O Hf O O Hf Hf O Hf O O Hf O Hf Hf O Hf O O O O O O Hf Hf O Te Te Te O O O Te O Te O Te O O Te O O O O O Te O O O", "tags": "110111110011111110000100100001110110001000001000001010101010001011100111111222121221212111212211212222212221112112122112121111122212212211122211111111111111111111111111", "positions_angstrom": [[10.145, 1.078, 11.505], [7.504, 2.644, 17.658], [5.498, 1.942, 7.696], [5.316, 7.648, 11.86], [0.683, 1.426, 12.708], [3.585, 7.708, 9.924], [2.465, 6.737, 9.315], [1.145, 4.134, 19.427], [8.62, 5.064, 6.596], [3.021, 6.167, 7.902], [10.371, 10.007, 11.191], [7.737, 3.348, 10.441], [4.916, 8.425, 10.504], [7.37, 2.375, 11.683], [3.887, 5.475, 12.108], [10.16, 6.0, 12.568], [6.435, 5.494, 11.063], [2.45, 4.68, 5.693], [6.457, 4.384, 7.925], [3.416, 8.642, 6.157], [3.221, 0.674, 7.336], [8.23, 5.729, 9.17], [1.993, 8.897, 6.953], [6.089, 3.212, 6.874], [2.665, 5.462, 17.505], [8.752, 9.887, 7.218], [2.376, 6.126, 6.387], [6.188, 8.374, 7.708], [5.011, 3.895, 5.87], [3.856, 1.64, 9.816], [2.42, 4.904, 11.699], [4.486, 1.002, 11.168], [9.232, 0.253, 5.918], [7.887, 4.963, 10.57], [3.531, 3.906, 17.417], [0.744, 7.982, 7.48], [3.233, 3.182, 7.688], [9.786, 8.64, 7.39], [1.087, 7.579, 9.017], [7.53, 5.58, 7.712], [8.826, 3.444, 6.497], [0.48, 1.343, 7.536], [0.002, 1.269, 5.976], [3.533, 9.895, 5.127], [2.1, 5.478, 10.223], [3.462, 3.5, 6.089], [7.404, 2.807, 6.026], [4.726, 8.61, 7.09], [8.807, 0.345, 8.537], [3.287, 2.171, 5.182], [5.954, 5.643, 13.643], [3.953, 1.818, 8.238], [8.605, 1.366, 11.94], [2.821, 0.724, 5.73], [3.652, 0.651, 19.34], [9.991, 2.781, 5.569], [5.967, 1.608, 11.423], [9.069, 2.975, 8.039], [5.406, 6.067, 12.194], [6.768, 6.92, 7.29], [9.789, 1.638, 8.596], [0.836, 6.633, 6.549], [6.678, 3.896, 17.15], [7.237, 9.408, 7.044], [4.596, 9.931, 10.907], [10.373, 1.859, 10.085], [2.449, 3.315, 11.788], [3.229, 7.18, 5.476], [1.272, 0.677, 5.215], [9.171, 5.271, 11.505], [3.584, 1.139, 12.517], [6.063, 8.451, 9.329], [2.615, 2.53, 17.549], [8.789, 5.95, 21.384], [6.055, 2.624, 20.713], [9.895, 5.866, 24.99], [1.838, 5.872, 25.029], [7.406, 4.124, 23.221], [2.203, 2.312, 19.675], [0.69, 0.617, 24.61], [7.469, 9.368, 17.603], [9.932, 4.116, 23.033], [1.839, 9.366, 25.029], [8.905, 7.61, 19.327], [4.639, 5.878, 24.971], [10.243, 0.588, 20.928], [3.27, 9.371, 23.495], [10.173, 4.127, 20.922], [2.214, 5.962, 19.668], [3.537, 9.413, 21.282], [4.641, 2.377, 24.973], [4.937, 9.679, 15.616], [9.932, 7.618, 23.033], [4.68, 7.623, 23.012], [0.792, 2.365, 21.167], [8.8, 2.289, 21.379], [8.523, 5.874, 23.517], [0.801, 5.908, 21.143], [8.522, 2.374, 23.517], [0.69, 7.619, 24.612], [7.408, 7.626, 23.222], [5.93, 0.626, 24.605], [4.639, 9.375, 24.969], [2.302, 9.362, 19.584], [0.691, 4.118, 24.612], [2.152, 0.618, 23.211], [4.679, 4.121, 23.016], [9.414, 5.894, 13.982], [8.502, 7.526, 15.825], [3.725, 4.135, 19.171], [5.932, 4.125, 24.604], [6.384, 7.665, 19.453], [6.033, 9.379, 21.205], [7.079, 5.876, 25.034], [8.805, 9.339, 21.365], [2.154, 4.121, 23.214], [9.895, 9.374, 24.989], [7.511, 9.356, 19.732], [3.514, 2.398, 21.321], [1.841, 2.367, 25.029], [0.588, 6.991, 16.204], [5.932, 7.626, 24.601], [6.036, 5.666, 20.849], [2.566, 0.793, 14.98], [4.939, 7.633, 20.862], [7.638, 6.013, 19.625], [7.037, 4.109, 15.519], [3.271, 2.37, 23.497], [7.082, 2.377, 25.039], [7.404, 0.627, 23.223], [4.784, 4.124, 20.952], [7.079, 9.377, 25.035], [3.27, 5.873, 23.497], [4.959, 0.631, 20.852], [2.151, 7.621, 23.21], [8.522, 9.376, 23.516], [0.864, 9.348, 21.102], [1.107, 7.628, 19.282], [3.588, 7.622, 19.405], [4.678, 0.624, 23.016], [9.899, 2.368, 24.986], [9.93, 0.614, 23.03], [10.208, 7.642, 20.894], [7.728, 2.162, 19.588], [10.318, 7.55, 12.097], [9.62, 5.848, 15.88], [5.8, 3.714, 14.198], [2.235, 5.785, 15.641], [6.408, 0.561, 19.434], [7.91, 10.144, 15.009], [1.136, 0.629, 19.363], [9.144, 8.556, 10.956], [0.755, 4.619, 15.449], [2.271, 2.155, 13.508], [3.49, 5.834, 21.32], [3.557, 0.57, 16.682], [8.678, 4.128, 19.574], [8.94, 0.54, 19.386], [6.105, 10.296, 14.32], [2.511, 9.725, 17.345], [7.222, 3.338, 12.976], [3.361, 4.194, 15.645], [1.189, 5.437, 12.648], [7.815, 8.948, 12.079], [8.851, 9.268, 16.449], [5.912, 1.623, 14.698], [6.965, 5.295, 17.855], [5.104, 3.526, 17.162]]}, "run_times": ["melt and quench of 2 cells with the learned potential PET-MAD, 64 runs (168 atoms): 2,813 to 6,024 s each on 4 vCPUs (AMD EPYC, Intel Xeon).", "r²SCAN relaxation, 128 runs (168 atoms): 122 to 810 s each on 16 vCPUs (AMD EPYC, Intel Xeon).", "HSE06 single point, 4 runs (168 atoms): 427 to 714 s each on 16 vCPUs (AMD EPYC, Intel Xeon)."]}